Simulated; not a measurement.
{"formula": "Li4NiCo3(PO4)4", "space_group": "Pm", "property": "magnetic ordering temperature, exchange couplings and magnons", "method": {"name": "r²SCAN+U (U = 2.4 eV on Ni and 2.3 eV on Co) fit to collinear orders' energies, with a classical Monte Carlo", "program": "The DFT code and UppASD 6.0.2", "known_error": "On oxides and fluorides with a U it was mostly too low, and came within a quarter of the measured ordering temperature for 7 of 9 in our first test but only 1 of 11 in a second, where it gave 0.1 to 2 times the measured one, and it was far too high for a ferromagnetic iodide."}, "notes": ["The couplings are from the energies of collinear orders, with the relaxed crystal held. 22 runs were made, in cells of up to 56 atoms. The k-meshes have 16 to 36 points.", "In a ferrimagnet the Curie–Weiss temperature describes only the susceptibility far above the transition, and says little about the transition itself.", "The Curie–Weiss temperature is much rougher than an ordering temperature, and can have the wrong sign where couplings compete.", "A coupling's neighbours are the number of such pairs that an atom of its first site has, on average.", "With a U the couplings and magnons may still be too strong. Classical spins order too low, which can hide that in the temperature.", "An element's sites are numbered as they come in the structure.", "The remaining notes are on the crystal's structure and ground state.", "In our tests on oxides, the gap in r²SCAN with a U missed measured ones by 0.5 eV on average, and was about as often too wide as too narrow.", "r²SCAN+U can choose the wrong magnetic order, or give one to a crystal that really has none."], "structure": {"cell": {"a": 4.697, "b": 5.908, "c": 10.141, "beta": 90.03}, "sites": [["Li", "2c", 0, 0.2489, 0], ["Li", "2c", 0.4994, 0.2508, 0.4984], ["Ni", "1a", 0.5185, 0, 0.2211], ["Co", "1a", 0.9814, 0, 0.7185], ["Co", "1b", 0.0211, 0.5, 0.2773], ["Co", "1b", 0.4793, 0.5, 0.78], ["P", "1a", 0.0848, 0, 0.401], ["P", "1a", 0.4181, 0, 0.9059], ["P", "1b", 0.5847, 0.5, 0.0926], ["P", "1b", 0.9162, 0.5, 0.5928], ["O", "1a", 0.2056, 0, 0.5423], ["O", "1a", 0.2966, 0, 0.0473], ["O", "1a", 0.7415, 0, 0.9013], ["O", "1a", 0.7605, 0, 0.3972], ["O", "1b", 0.24, 0.5, 0.5959], ["O", "1b", 0.261, 0.5, 0.0953], ["O", "1b", 0.7091, 0.5, 0.9518], ["O", "1b", 0.7934, 0.5, 0.4517], ["O", "2c", 0.2247, 0.2059, 0.3297], ["O", "2c", 0.2785, 0.2058, 0.8341], ["O", "2c", 0.7225, 0.2926, 0.1633], ["O", "2c", 0.7782, 0.2934, 0.6639]], "relaxed_in": "r²SCAN+U (U = 2.4 eV on Ni and 2.3 eV on Co)", "starting_structure": "a calculated one from the Materials Project"}, "values": {"curie_temperature_K": 24, "mean_field_temperature_K": 34, "curie_weiss_temperature_K": -31, "model_keeps_the_order": true, "magnon_bandwidth_meV": 8.9, "mean_spins_with_what_they_induce_μB": {"Ni": 2.0, "Co1": 3.0, "Co2": 3.0, "Co3": 3.0}, "chief_couplings": [{"pair": "Ni–Co2", "distance_Å": 3.82, "neighbours": 2, "spins": "opposed", "J_meV": -2.63}, {"pair": "Ni–Co2", "distance_Å": 3.82, "neighbours": 2, "spins": "opposed", "J_meV": -0.21}, {"pair": "Co1–Co3", "distance_Å": 3.83, "neighbours": 2, "spins": "opposed", "J_meV": -1.6}, {"pair": "Co1–Co3", "distance_Å": 3.83, "neighbours": 2, "spins": "opposed", "J_meV": -1.49}, {"pair": "Ni–Ni", "distance_Å": 4.7, "neighbours": 2, "spins": "parallel", "J_meV": 0.09}, {"pair": "Co1–Co1", "distance_Å": 4.7, "neighbours": 2, "spins": "parallel", "J_meV": 0.06}, {"pair": "Co2–Co2", "distance_Å": 4.7, "neighbours": 2, "spins": "parallel", "J_meV": 0.08}, {"pair": "Co3–Co3", "distance_Å": 4.7, "neighbours": 2, "spins": "parallel", "J_meV": 0.08}, {"pair": "Ni–Co3", "distance_Å": 5.36, "neighbours": 2, "spins": "opposed", "J_meV": -1.3}, {"pair": "Co1–Co2", "distance_Å": 5.36, "neighbours": 2, "spins": "opposed", "J_meV": -1.28}, {"pair": "Co2–Co3", "distance_Å": 5.48, "neighbours": 1, "spins": "parallel", "J_meV": 0.05}, {"pair": "Co2–Co3", "distance_Å": 5.53, "neighbours": 1, "spins": "parallel", "J_meV": 0.1}, {"pair": "Co2–Co3", "distance_Å": 5.65, "neighbours": 1, "spins": "parallel", "J_meV": 0.06}, {"pair": "Ni–Co1", "distance_Å": 5.49, "neighbours": 1, "spins": "parallel", "J_meV": 0.19}, {"pair": "Ni–Co1", "distance_Å": 5.54, "neighbours": 1, "spins": "parallel", "J_meV": -0.05}, {"pair": "Ni–Co1", "distance_Å": 5.64, "neighbours": 1, "spins": "parallel", "J_meV": 0.13}]}, "ground_state": {"method": "r²SCAN+U", "program": "dft", "energy_above_hull_meV_per_atom": 0, "magnetic_order": "ferrimagnetic"}, "notes_on_the_results": {"notes": ["They are fitted to E = −Σ J e·e over pairs of unit vectors, so a positive J favours parallel spins. There are 16 couplings, out to 5.6 Å, which take in those of longer bonds. The fit misses the energies by 0.00 meV per spin, where those energies span 8.5 meV per spin.", "All of one atom's couplings add up to: Ni +8.73, Co1 +9.13, Co2 +8.59, Co3 +9.14 meV. In such a sum each counts as positive where it favours this order. In the model, parallel spins lie 8.5 meV per spin above this order, with the structure held.", "In the model this order is stable against every small turn, so no spiral, canting or other order lies lower.", "The magnons are from linear spin-wave theory without anisotropy, and the long waves' energy doesn't go as the square of their wavevector, so no stiffness is given for them.", "With the same couplings, quantum spins that all had one S would have mean-field and Curie–Weiss temperatures (S + 1)/S times as large as these classical ones. But the model's moments differ in size, and if the real spins do too, no such factor holds."]}, "run_times": {"this_property": ["r²SCAN+U single point, 22 runs (spin-polarised): from 10 s (28 atoms, 36 k-points) to 43 s (56 atoms, 18 k-points) on 16 vCPUs, summing to 9.6 min.", "UppASD, classical Heisenberg Monte Carlo temperature scan with the model's ground state and spin waves (4 spins and 22 couplings per cell, supercells of some thousands of spins): 19 s on 16 vCPUs (AMD EPYC).", "Together these used 2.6 vCPU-hours."]}}